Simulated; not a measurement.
{"material": "amorphous Hf₆₀Zr₃₃Sr₇ oxide", "nominal_atomic_percent": {"Hf": 20.48, "O": 65.87, "Sr": 2.39, "Zr": 11.26}, "how_its_cells_were_made": "The learned potential PET-MAD-S 1.6 cooled 6 melts of about 98 atoms (starting temperature 4400 to 4500 K) at 97 to 300 K/ps, with its pressure corrected to DFT's, to 45% of their starting temperature, and then to 300 K in a few ps. VASP, in r²SCAN+rVV10 without spin, then relaxed each glass's atoms and volume at 0 K. Springs kept the hot anions from pairing. So fast a quench leaves more disorder than a real glass has, and the composition may really crystallise or unmix.", "cell": "Number 4 of 6. One cell's values scatter about the glass's.", "atoms_in_the_cell": {"Hf": 20, "O": 64, "Sr": 2, "Zr": 11}, "structure": {"method": "A learned potential's quench, last relaxed in r²SCAN+rVV10 by our DFT code.", "cubic_cell_side_angstrom": 10.776, "positions_angstrom": {"Hf": [[10.28, 7.53, 1.24], [3.81, 5.4, 8.37], [4.33, 2.14, 8.61], [4.91, 0.25, 6.17], [10.45, 8.61, 8.12], [3.93, 5.43, 3.52], [5.75, 7.08, 6.21], [2.36, 10.77, 3.28], [0.91, 5.53, 7.0], [7.58, 1.4, 7.82], [7.91, 6.78, 3.8], [0.91, 10.04, 0.07], [4.42, 10.18, 0.76], [5.67, 6.68, 0.89], [6.59, 1.85, 0.03], [7.21, 4.11, 2.07], [7.81, 9.45, 10.59], [10.75, 8.05, 4.45], [2.42, 3.1, 5.28], [2.02, 0.35, 7.38]], "O": [[10.22, 6.58, 7.98], [6.66, 4.99, 0.31], [1.8, 8.87, 4.05], [8.06, 3.56, 6.85], [1.65, 9.12, 7.18], [4.83, 8.99, 6.38], [2.1, 4.63, 3.72], [3.06, 10.52, 5.39], [4.16, 6.96, 4.72], [9.67, 9.49, 0.73], [6.13, 0.11, 4.64], [2.49, 1.92, 3.68], [0.72, 3.61, 10.77], [4.3, 8.23, 1.47], [3.73, 7.17, 7.32], [6.32, 7.51, 8.03], [4.42, 3.86, 4.69], [5.83, 2.03, 6.79], [6.91, 10.45, 7.03], [0.53, 10.64, 8.85], [9.4, 6.2, 10.72], [6.96, 3.02, 3.89], [1.15, 6.11, 0.73], [8.79, 5.24, 2.64], [8.27, 0.37, 3.38], [1.36, 8.58, 1.43], [10.29, 2.96, 3.21], [4.42, 6.77, 9.91], [7.3, 7.81, 0.98], [6.95, 5.67, 5.27], [1.28, 6.97, 5.68], [5.76, 9.31, 10.09], [5.58, 2.72, 1.7], [4.07, 10.73, 8.08], [3.86, 3.8, 9.54], [10.73, 1.1, 0.44], [2.25, 1.73, 8.97], [2.47, 0.2, 1.16], [6.1, 5.84, 2.8], [0.93, 1.67, 6.3], [9.49, 1.86, 8.36], [0.38, 4.13, 5.55], [8.77, 1.14, 6.02], [0.41, 6.7, 2.93], [9.77, 9.09, 5.98], [2.68, 4.54, 6.83], [5.46, 5.05, 7.21], [3.45, 1.88, 6.63], [9.59, 6.27, 4.89], [4.64, 1.22, 10.41], [0.51, 8.15, 9.92], [9.2, 8.23, 3.11], [3.76, 5.69, 1.53], [7.09, 8.22, 5.02], [3.05, 9.17, 10.09], [7.67, 0.54, 9.69], [6.4, 2.7, 9.04], [0.02, 3.96, 8.19], [8.14, 2.45, 1.28], [1.89, 5.98, 8.84], [4.44, 0.15, 2.68], [0.37, 0.11, 3.1], [6.54, 0.07, 1.19], [8.71, 8.85, 8.94]], "Sr": [[7.73, 5.61, 8.76], [3.03, 2.93, 1.08]], "Zr": [[2.88, 8.38, 5.7], [2.68, 7.35, 0.4], [6.34, 3.78, 5.71], [4.64, 8.68, 8.6], [0.34, 2.13, 9.51], [10.69, 4.91, 3.64], [6.33, 1.12, 2.97], [9.93, 2.72, 6.53], [0.23, 5.38, 9.92], [8.05, 10.12, 5.28], [9.8, 1.29, 2.32]]}}, "density": {"method": "The volume that VASP's r²SCAN+rVV10 gave after the learned potential's quench.", "known_error": "It was 4% from the measured density (root mean square) in 45 oxide glasses and dense films.", "g_per_cm3": 7.66}, "thermal_conductivity": {"method": "Calculated by the harmonic theory of Allen and Feldman, in r²SCAN+rVV10 without spin, by our plane-wave PAW DFT code. That relaxed the cell's atoms again at its volume, to 0.003 eV/Å, and found its force constants by perturbation theory, at 500 eV and Γ. They were interpolated to 4×4×4 wavevectors, with the long-ranged forces of the Born charges. A mode's diffusivity sums its couplings to the others by the heat flux, and we gave that sum's delta function a Gaussian's standard deviation of 1.1 meV, which is four spacings of the lower half of the modes. The modes have Bose–Einstein statistics, and the structure is frozen at every temperature. Anharmonicity, the long free paths of sound waves, any electrons' heat and a film's interfaces are left out.", "known_error": "It usually reads low, and it failed its check on films. For about 55 bulk oxide glasses at room temperature, it gave a median 0.8 of the measured value, and 0.65 to 1.1 for eight in ten. About a quarter of those were measured as diffusivities, which we multiplied by our own heat capacities. For 19 oxide and nitride films the median was 0.8 too, but that range was 0.5 to 1.6, and it predicted the changes between one laboratory's films no better than assuming none. In–Zn and In–Ga–Zn oxides read 0.45 to 0.75, and no oxide of Hf or Zr could be checked. Other temperatures are nearly unchecked, and the cold values can be much lower still, as Si₃N₄'s was at 100 K.", "at_300_k_w_per_m_k": 0.795, "along_x_y_and_z_at_300_k_w_per_m_k": [0.827, 0.802, 0.756], "by_temperature_w_per_m_k": {"100 K": 0.384, "150 K": 0.539, "200 K": 0.655, "250 K": 0.737, "300 K": 0.795, "400 K": 0.867, "500 K": 0.906, "600 K": 0.93}}, "dielectric_response": {"method": "Perturbation theory in r²SCAN+rVV10 by our DFT code, on a shifted 2×2×2 mesh, with the ions' part from the harmonic modes at Γ. One soft mode can dominate that part in a cell.", "known_error": "These weren't themselves checked against measurements. In 356 oxide cells both constants were a median 2% above those of a method in VASP, whose static constant erred by about 25% against measured oxides. That one was 1.6 to 1.8 times too high for five of nine films with much La or Zr, and only 0.4 to 0.6 of the four highest measured constants, those of Nb₂O₅, SrTa₂O₆, LaLuO₃ and a bismuth borate.", "electronic_dielectric_constant": 4.32, "static_dielectric_constant": 20.7, "mean_born_charges_e": {"Hf": 4.92, "O": -2.5, "Sr": 2.7, "Zr": 5.13}}, "notes_on_the_results": {"remarks": ["1 of the 6 melts showed Bragg peaks at first, and ended amorphous only when cooled again, faster."]}, "run_times": ["r²SCAN+rVV10 relaxation, perturbation theory with a field and Allen–Feldman sums in our DFT code (97 atoms): 673 s on 16 vCPUs (AMD EPYC)."]}